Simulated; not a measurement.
{"formula": "ZnS2", "space_group": "Pa-3", "property": "relaxed structure and ground state", "method": {"name": "PBEsol", "program": "VASP 6.6.1", "in_general": "The crystal is relaxed with density functional theory in VASP, a plane-wave PAW code, using PBEsol, a GGA functional, with spin. DFT starts from a learned potential's guess (PET-MAD or PET-OMat) where that lies near the starting structure, and from the starting structure too where the guess goes far. A few collinear magnetic orders are tried wherever a moment survives, and the relaxation keeps the starting symmetry unless such an order lowers it. All this is at 0 K, for perfectly ordered crystals, without zero-point energy, spin–orbit coupling, a Hubbard U or long-range dispersion forces. VASP gives the energies, forces and stresses, and our own optimiser moves the atoms and the cell, with the stress corrected for the finite cutoff."}, "structure": {"cell": {"a": 5.891}, "sites": [["Zn", "4a", 0, 0, 0], ["S", "8c", 0.3984, 0.3984, 0.3984]], "relaxed_in": "PBEsol", "starting_structure": "a calculated one from the Materials Project", "before_relaxation": {"space_group": "Pa-3", "cell": {"a": 5.945}, "sites": [["Zn", "4a", 0, 0, 0], ["S", "8c", 0.3998, 0.3998, 0.3998]]}}, "values": {"volume_Å3_per_atom": 17.04, "density_g_per_cm3": 4.21, "formation_energy_eV_per_atom": -0.434, "band_gap_eV": 1.31, "least_direct_gap_eV": 1.5, "magnetic_order": "none"}, "notes_on_the_results": {"notes": ["Relaxed ZnS₂: space group Pa-3, 12 atoms in the primitive cell, 17.04 Å³ per atom, 4.21 g/cm³", "Neighbours: Zn has 6 S at 2.49 Å [ZnS₆ octahedron, angles 87 to 93°]. S has 1 S at 2.07 Å and 3 Zn at 2.49 Å.", "Formation energy: −0.434 eV per atom, from hcp Zn (space group P6_3/mmc) and orthorhombic S₈ (space group Fddd).", "Magnetism: no moments survive from a start with parallel spins.", "Band gap (PBEsol): 1.31 eV, indirect, from Γ to a point near k = (0.23, 0.23, 0.23). The least direct gap is 1.50 eV, at Γ. Here k is in the reciprocal axes of the conventional cell."]}, "run_times": {"this_calculation": ["VASP, PBEsol single point, 2 runs (12 atoms): 23 s (3×3×3 k-mesh, spin-polarised, light settings) and 26 s (5×5×5 k-mesh) on 16 vCPUs (Intel Xeon).", "The learned potential PET-OMat, finite-difference Hessian to precondition DFT's relaxation (12 atoms): 11 s on 4 vCPUs (AMD EPYC).", "VASP, PBEsol relaxation (12 atoms, 3×3×3 k-mesh, 3 steps): 27 s on 16 vCPUs (Intel Xeon).", "VASP, PBEsol single point with band energies (12 atoms, 54 k-points, bands at 41 k-points): 51 s on 16 vCPUs (Intel Xeon).", "Together these used 35 vCPU-minutes."]}}